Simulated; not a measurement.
{"material": "amorphous Nb₀.₇Tm₀.₃O₂.₂ on Si", "family": "amorphous insulators on silicon, germanium and other cubic channels", "design": {"channel": "Si", "host": "Nb", "guest": "Tm", "share": 0.3, "nitrogen": 0}, "what": "one cell of amorphous Nb₀.₇Tm₀.₃O₂.₂", "formula": "Nb21Tm9O66", "method": "Quenched from the melt with the learned potential PET-MAD, which also gave the vibrations, and relaxed with its cell in r²SCAN (our DFT code). The gap with vibrations is from one snapshot, so its difference from the gap at rest is noisy. A gap is at Γ. It passes over one filled level for every 20 anions, and up to as many empty ones that are spread over fewer than ten atoms. The number of empty levels that are passed over is 0 in r²SCAN, 0 in HSE06, and in dielectric-dependent PBE0 0 at rest and 2 in the snapshot. So those four gaps may not all end on the same level. With no empty level passed over in each, and the same filled ones, the gaps would be 3.35, 4.39, 4.91 and 4.50 eV. Our DFT code is version 0.2.0, and VASP is version 6.6.1, in our patched build r10. PET-MAD gives forces in two ways, as the gradient of its energy and by a quicker direct prediction, which needn't agree with it. This cell was quenched with the gradient, and the glasses in the method's own check against measurements with the direct forces. The optical permittivity is from r²SCAN in VASP.", "check_against_measurements": {"summary": "This method failed its check, against internal photoemission from one group on 12 channels and photoemission from seven groups on silicon. Between channels, a change in the insulator's conduction edge over the channel's valence edge was 0.68 eV off (root mean square), where 0.5 was allowed and predicting no change gives 0.70. A change of insulator was 0.69 eV off for electrons, against 0.64, and 0.87 for holes, against 0.92. Without silica, both were about twice as far off as predicting no change. Against internal photoemission, the conduction edges of insulators other than silica lay 0.5 eV too low on silicon, on average, and 0.5 eV too high on germanium. Barriers for holes were 0.7 eV too high on average, and Al₂O₃'s and HfO₂'s on silicon 0.9 to 2.3 eV too high. Nine of the alloy channels weren't compared, SiGe among them. The channel's gap, which the barrier for electrons subtracts, is unchecked, as are the density, the permittivity and the bonds.", "properties": {}}, "known_limit": "Where our DFT code holds a lanthanide's 4f shell in the core, it uses pslibrary's PAW files with an added f projector. That projector was set by agreement with VASP, so a repeat in VASP isn't wholly independent.", "caveats": ["The learned potential treated Tm as Lu. DFT has Tm with its 4f shell in the core, so the edges leave out any 4f levels.", "By our own rule, a cell is partly crystallised if its cations' strongest Bragg peak is over half a perfect crystal's. Glassy ones have 0.15 to 0.4 of it, and some lie between.", "The hybrid's gaps of these glasses can miss those of real films by about 2 eV either way. Silica's is 9.9 eV against a measured 8.9 (Afanas'ev and Stesmans, 2000)."], "quench_ps": 13.8, "partly_crystallised": false, "density_g_cm3": 5.765, "optical_permittivity_zz": 4.494, "gap_ev": {"r2scan": 3.349, "hse06": 4.391, "dielectric_dependent_pbe0": 4.908, "dielectric_dependent_pbe0_with_vibrations": 4.838}, "cations": {"Nb": {"anions_around": 5.952, "median_bond_angstrom": 1.999}, "Tm": {"anions_around": 7.0, "median_bond_angstrom": 2.272}}, "largest_force_left_ev_angstrom": 0.507, "structure_from_learned_potential": {"lattice_angstrom": [[11.188, 0.0, 0.0], [0.0, 11.188, 0.0], [0.0, 0.0, 11.188]], "sites_fractional": [["O", 0.3385, 0.7097, 0.2604], ["Nb", 0.3287, 0.4258, 0.7205], ["O", 0.4829, 0.4234, 0.7683], ["O", 0.9704, 0.5972, 0.4766], ["Nb", 0.6944, 0.0116, 0.8173], ["O", 0.838, 0.6051, 0.2138], ["O", 0.2957, 0.8657, 0.5566], ["Tm", 0.6059, 0.3694, 0.4654], ["O", 0.8573, 0.5412, 0.7186], ["O", 0.64, 0.113, 0.692], ["O", 0.1598, 0.852, 0.8748], ["O", 0.764, 0.8685, 0.2696], ["O", 0.203, 0.6936, 0.4316], ["O", 0.416, 0.4905, 0.2409], ["Nb", 0.0604, 0.7927, 0.9989], ["Nb", 0.6187, 0.8555, 0.2041], ["O", 0.0923, 0.9958, 0.6213], ["O", 0.4217, 0.3754, 0.4659], ["Nb", 0.8188, 0.2056, 0.6568], ["O", 0.961, 0.8795, 0.4526], ["O", 0.6469, 0.4262, 0.2894], ["O", 0.0381, 0.7259, 0.2582], ["Nb", 0.9625, 0.4285, 0.7593], ["Nb", 0.0442, 0.067, 0.1566], ["Nb", 0.1911, 0.8812, 0.6874], ["O", 0.7122, 0.179, 0.1624], ["O", 0.8716, 0.1086, 0.5219], ["O", 0.1432, 0.9558, 0.3258], ["O", 0.5571, 0.8774, 0.6298], ["O", 0.4844, 0.2605, 0.1439], ["O", 0.1235, 0.7308, 0.6588], ["O", 0.9145, 0.7869, 0.9102], ["Tm", 0.8713, 0.7309, 0.3641], ["Nb", 0.5631, 0.1333, 0.0339], ["O", 0.7077, 0.3246, 0.6193], ["Tm", 0.6735, 0.4609, 0.7632], ["O", 0.2455, 0.4435, 0.8657], ["O", 0.0142, 0.4204, 0.9242], ["Tm", 0.3262, 0.9397, 0.9677], ["O", 0.2067, 0.0482, 0.0883], ["O", 0.5405, 0.9887, 0.1321], ["O", 0.4284, 0.7858, 0.0159], ["O", 0.0469, 0.625, 0.0196], ["O", 0.9338, 0.0773, 0.2974], ["Tm", 0.4411, 0.1148, 0.7257], ["O", 0.2753, 0.5866, 0.052], ["O", 0.3866, 0.1277, 0.0023], ["O", 0.7418, 0.7351, 0.5089], ["Tm", 0.3074, 0.2207, 0.4745], ["Nb", 0.1156, 0.5901, 0.5425], ["Tm", 0.3607, 0.5657, 0.4187], ["O", 0.3163, 0.975, 0.7738], ["O", 0.202, 0.8175, 0.1079], ["O", 0.3188, 0.2606, 0.6729], ["O", 0.1044, 0.4764, 0.6771], ["Nb", 0.1646, 0.4676, 0.018], ["Tm", 0.0582, 0.3432, 0.337], ["O", 0.7229, 0.055, 0.9804], ["Nb", 0.2973, 0.1911, 0.1483], ["O", 0.5261, 0.9061, 0.3542], ["Nb", 0.5419, 0.419, 0.1668], ["Nb", 0.419, 0.6578, 0.1141], ["O", 0.3137, 0.5522, 0.613], ["O", 0.8045, 0.3859, 0.0898], ["Nb", 0.1788, 0.7943, 0.2823], ["Nb", 0.8971, 0.5185, 0.0937], ["O", 0.1326, 0.211, 0.2183], ["Nb", 0.6174, 0.6972, 0.5994], ["Nb", 0.7532, 0.7308, 0.9021], ["Nb", 0.7834, 0.1807, 0.3118], ["O", 0.8168, 0.3317, 0.8146], ["O", 0.9709, 0.1573, 0.049], ["O", 0.5335, 0.537, 0.045], ["O", 0.8448, 0.1042, 0.7932], ["Nb", 0.0179, 0.03, 0.463], ["O", 0.4786, 0.7116, 0.4958], ["O", 0.9613, 0.2939, 0.646], ["Tm", 0.8134, 0.2327, 0.9772], ["O", 0.1771, 0.459, 0.4339], ["O", 0.6179, 0.2615, 0.943], ["O", 0.5293, 0.023, 0.8799], ["O", 0.9922, 0.9158, 0.0951], ["Nb", 0.4565, 0.9035, 0.5041], ["O", 0.8694, 0.3157, 0.3432], ["O", 0.7439, 0.8619, 0.7771], ["O", 0.6825, 0.802, 0.0283], ["O", 0.6428, 0.6594, 0.777], ["O", 0.4187, 0.0706, 0.54], ["O", 0.6158, 0.531, 0.5796], ["O", 0.0489, 0.4446, 0.1599], ["O", 0.6572, 0.1877, 0.4113], ["O", 0.5632, 0.7008, 0.2159], ["O", 0.1169, 0.1837, 0.4505], ["O", 0.3484, 0.1593, 0.2973], ["O", 0.7991, 0.5772, 0.9536], ["O", 0.2588, 0.347, 0.0864]]}, "structure_after_r2scan": {"lattice_angstrom": [[11.094, 0.22, 0.1], [0.22, 11.261, -0.577], [0.1, -0.577, 10.473]], "sites_fractional": [["O", 0.361, 0.7298, 0.2826], ["Nb", 0.3264, 0.4463, 0.7036], ["O", 0.4686, 0.4731, 0.7748], ["O", 0.9681, 0.565, 0.4354], ["Nb", 0.6835, 0.0129, 0.7717], ["O", 0.8347, 0.6257, 0.2024], ["O", 0.2739, 0.8586, 0.5432], ["Tm", 0.58, 0.3639, 0.4533], ["O", 0.872, 0.5577, 0.7118], ["O", 0.6076, 0.139, 0.6863], ["O", 0.186, 0.8169, 0.885], ["O", 0.7659, 0.9056, 0.3011], ["O", 0.1976, 0.6459, 0.4022], ["O", 0.4716, 0.4978, 0.247], ["Nb", 0.0802, 0.7896, 0.0316], ["Nb", 0.6218, 0.8815, 0.2029], ["O", 0.0616, 0.9708, 0.6703], ["O", 0.396, 0.3887, 0.5087], ["Nb", 0.7705, 0.2291, 0.6282], ["O", 0.0408, 0.8347, 0.4482], ["O", 0.6843, 0.388, 0.284], ["O", 0.0493, 0.7543, 0.218], ["Nb", 0.9545, 0.4257, 0.7329], ["Nb", 0.0455, 0.0972, 0.1617], ["Nb", 0.1804, 0.8622, 0.7011], ["O", 0.6751, 0.0839, 0.1973], ["O", 0.8633, 0.069, 0.5101], ["O", 0.1814, 0.9672, 0.3525], ["O", 0.5734, 0.9083, 0.632], ["O", 0.4953, 0.2569, 0.1681], ["O", 0.1, 0.7165, 0.6539], ["O", 0.9399, 0.7766, 0.9053], ["Tm", 0.8929, 0.7401, 0.3613], ["Nb", 0.5718, 0.115, 0.0451], ["O", 0.6558, 0.3601, 0.6351], ["Tm", 0.6539, 0.4839, 0.8244], ["O", 0.239, 0.4581, 0.8707], ["O", 0.9956, 0.4081, 0.9105], ["Tm", 0.3405, 0.9222, 0.9813], ["O", 0.2142, 0.0635, 0.0939], ["O", 0.4993, 0.9694, 0.111], ["O", 0.4317, 0.7433, 0.998], ["O", 0.0445, 0.6143, 0.0129], ["O", 0.9652, 0.0185, 0.305], ["Tm", 0.4072, 0.1279, 0.7617], ["O", 0.2748, 0.5824, 0.0975], ["O", 0.3943, 0.1399, 0.9918], ["O", 0.752, 0.7385, 0.4995], ["Tm", 0.2643, 0.242, 0.483], ["Nb", 0.1102, 0.5754, 0.5314], ["Tm", 0.3881, 0.5871, 0.4285], ["O", 0.3087, 0.9669, 0.7812], ["O", 0.2271, 0.8329, 0.1251], ["O", 0.3071, 0.276, 0.6924], ["O", 0.1085, 0.4607, 0.6721], ["Nb", 0.1653, 0.4748, 0.0284], ["Tm", 0.9981, 0.3699, 0.3386], ["O", 0.7278, 0.0662, 0.9549], ["Nb", 0.3054, 0.2024, 0.158], ["O", 0.5177, 0.9302, 0.3594], ["Nb", 0.5936, 0.395, 0.143], ["Nb", 0.4394, 0.6442, 0.1202], ["O", 0.2924, 0.5799, 0.6134], ["O", 0.7799, 0.401, 0.0668], ["Nb", 0.1909, 0.8029, 0.3115], ["Nb", 0.8906, 0.5241, 0.07], ["O", 0.1328, 0.2226, 0.2606], ["Nb", 0.6239, 0.7039, 0.5917], ["Nb", 0.7818, 0.7533, 0.886], ["Nb", 0.7985, 0.0931, 0.3287], ["O", 0.8036, 0.3401, 0.7953], ["O", 0.9893, 0.1707, 0.0314], ["O", 0.5555, 0.5206, 0.0253], ["O", 0.8223, 0.1183, 0.7533], ["Nb", 0.0338, 0.0104, 0.487], ["O", 0.4683, 0.7415, 0.5225], ["O", 0.9077, 0.3155, 0.5742], ["Tm", 0.8294, 0.23, 0.9477], ["O", 0.1558, 0.4111, 0.4402], ["O", 0.6241, 0.2682, 0.982], ["O", 0.5367, 0.0119, 0.8728], ["O", 0.0094, 0.9397, 0.0705], ["Nb", 0.4432, 0.9195, 0.515], ["O", 0.8905, 0.209, 0.2601], ["O", 0.7669, 0.863, 0.7531], ["O", 0.7092, 0.8347, 0.0301], ["O", 0.6483, 0.6677, 0.7659], ["O", 0.385, 0.0751, 0.559], ["O", 0.5885, 0.5539, 0.5128], ["O", 0.0233, 0.4451, 0.1606], ["O", 0.6997, 0.1991, 0.4473], ["O", 0.5831, 0.7266, 0.2049], ["O", 0.1067, 0.1489, 0.5247], ["O", 0.3577, 0.171, 0.3143], ["O", 0.7878, 0.5939, 0.9425], ["O", 0.2506, 0.3476, 0.1018]]}, "run_times": ["r²SCAN and HSE06 on the channel's crystal in our DFT code (8 atoms): 26 s on 16 vCPUs (Intel Xeon).", "melt and quench of the insulator on the channel with PET-MAD, 10 runs (213 atoms): 555 to 1,135 s each on 16 vCPUs (AMD EPYC, Intel Xeon).", "r²SCAN relaxation of the stack in our DFT code, 10 runs (213 atoms): 129 to 324 s each on 16 vCPUs (AMD EPYC, Intel Xeon).", "melt, quench and vibrations of the glass with PET-MAD, on its energy's gradient, 6 runs (96 atoms): 3,043 to 3,505 s each on 4 vCPUs (AMD EPYC).", "r²SCAN relaxation of the glass in our DFT code, 6 runs (96 atoms): 178 to 826 s each on 16 vCPUs (AMD EPYC, Intel Xeon).", "levels of the glass in our DFT code, once with HSE06 and twice with dielectric-dependent PBE0, 6 runs (96 atoms): 196 to 402 s each on 16 vCPUs (AMD EPYC)."]}